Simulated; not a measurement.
{"formula": "Ag2CuMnO4", "space_group": "P2/m", "property": "band gap", "method": {"name": "HSE06, without phonons or spin–orbit coupling", "program": "dft", "known_error": "In our tests on 44 magnetic insulators of 3d metals, HSE06 missed the measured gap, mostly an edge of absorption, by 0.7 eV on average, and was usually too wide."}, "notes": ["Whether the gap is direct is judged in the zone of the magnetic cell, which is twice as large as the crystal's primitive cell and folds its bands.", "HSE06 can hold up moments and open a false gap in a compound that is really a metal, as many with one d electron or a mixed valence are.", "The remaining notes are on the crystal's structure and ground state.", "r²SCAN binds monovalent Cu in oxides too weakly against divalent Cu and the metal, by about 0.1 eV for each Cu atom in our test against measurement. So it makes Cu₂O unstable against CuO and Cu, though the real one is stable.", "r²SCAN+U can choose the wrong magnetic order, or give one to a crystal that really has none."], "caution": "The crystal's structure or ground state is in some doubt; see the notes after the results.", "structure": {"cell": {"a": 5.434, "b": 2.9, "c": 6.46, "beta": 109.58}, "sites": [["Ag", "1a", 0, 0, 0], ["Ag", "1e", 0.5, 0.5, 0], ["Cu", "1f", 0, 0.5, 0.5], ["Mn", "1g", 0.5, 0, 0.5], ["O", "2m", 0.1261, 0, 0.353], ["O", "2n", 0.4552, 0.5, 0.6742]], "relaxed_in": "r²SCAN+U (U = 1.7 eV on Mn)", "starting_structure": "a calculated one from the Materials Project"}, "values": {"band_gap_eV": 1.71, "gap_type": "indirect", "least_direct_gap_eV": 1.76, "sizes_of_the_largest_moments_within_atomic_spheres_μB": {"Mn": 2.69, "Cu": 0.74, "O": 0.15}}, "ground_state": {"method": "r²SCAN+U", "program": "dft", "energy_above_hull_meV_per_atom": 5, "band_gap_eV": 0.37, "magnetic_order": "antiferromagnetic", "kind_of_order_is_decided_in_this_method": false}, "notes_on_the_results": {"notes": ["The remaining notes are on the crystal's structure and ground state.", "The crystal lies 5 meV per atom above another structure of this formula, one from our own calculations in space group C2/m.", "The magnetic order is undecided, since the lowest states are too close to rank with confidence.", "The gap depends on the order: in r²SCAN+U and on the same k-points, another state, with a net moment of 2.0 μB per formula unit, has no gap."]}, "run_times": {"this_property": ["HSE06 single point with band energies (16 atoms, 40 k-points, bands at 5 k-points, spin-polarised): 65 s on 16 vCPUs (AMD EPYC)."]}}